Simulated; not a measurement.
{"formula": "Ba3Zn11", "space_group": "Immm", "property": "optical response and colour of a metal", "method": {"name": "r²SCAN", "program": "dft", "known_error": "In our tests on 21 metals, its reflectance near 633 nm missed the measured one by 4 percentage points in the median, but by 19 to 28 in copper, TiN and AuAl₂, and in an earlier test by 38 in VN."}, "notes": ["The spectrum is that of independent particles, without local fields or spin–orbit coupling. The free electrons' damping isn't calculated, but taken as 0.1 eV. The transitions between bands are smeared by 0.1 eV, and their lifetimes, which would smooth peaks and dips, are left out.", "A reflectance is a flat surface's at normal incidence, and the colour is that of its mirror reflection in daylight. They and ε are means over polarisations. The film is free-standing and has that mean ε, and the sunlight is AM1.5G. The sphere is far smaller than the wavelength, and a value for a range is a mean over photon energy. The dip is the lowest clear local minimum from 390 to 750 nm, and its place is only rough.", "The lowest plasmon is taken as the first energy at which ε₁ rises through zero with an ε₂ under 2, or under 5 if that zero is sharp. The strongest peak of energy loss can lie far higher. Over 8 eV ε₁ often grazes zero, so the plasmon can be many eV wide, and another zero could have counted. Its energy hasn't been tested against measurement."], "structure": {"cell": {"a": 4.397, "b": 11.41, "c": 12.592}, "sites": [["Ba", "2a", 0, 0, 0], ["Ba", "4i", 0, 0, 0.2986], ["Zn", "2d", 0.5, 0, 0.5], ["Zn", "4h", 0, 0.2406, 0.5], ["Zn", "8l", 0, 0.2928, 0.1035], ["Zn", "8l", 0, 0.2997, 0.3082]], "relaxed_in": "r²SCAN", "starting_structure": "a calculated one from the Alexandria database"}, "values": {"unscreened_plasma_energy_of_free_electrons_eV": 3.74, "least_unscreened_plasma_energy_over_polarisations_eV": 3.19, "polarisation_of_plasmon_and_onset": "along c", "lowest_plasmon_eV": 9.61, "interband_onset_eV": null, "reflectance_percent": {"450 nm": 56, "550 nm": 52, "633 nm": 53, "650 nm": 54}, "permittivity_at_633_nm": {"ε1": -2.1, "ε2": 17}, "dip_in_reflectance": {"wavelength_nm": 540, "reflectance_percent": 52}, "interband_ε2": {"0.5 eV": 76, "0.75 eV": 45, "1 eV": 33, "1.25 eV": 22, "1.5 eV": 20, "2 eV": 17, "3 eV": 12, "5 eV": 4.4}, "plasmonic_quality_−ε1/ε2_at_633_nm": 0.12, "colour_CIELAB": {"L*": 78, "a*": 2, "b*": -2, "C*": 3}, "sunlight_absorbed_by_an_opaque_piece_percent": 39, "daylight_through_a_10_nm_film_percent": 26, "width_of_hyperbolic_range_eV": 0.0, "absorption_of_a_small_sphere_in_water_um2_per_um3": {"400 to 700 nm": 17, "700 to 1350 nm": 6.2}, "mean_interband_ε2_from_800_to_2500_nm": 35}, "ground_state": {"method": "r²SCAN", "program": "dft", "energy_above_hull_meV_per_atom": 62, "magnetic_order": "none"}, "notes_on_the_results": {"notes": ["The free electrons' plasma energy is 3.74 eV (3.9 along a, 3.2 along b and 4.0 along c). The plasmon is given for light polarised along c, where the crystal conducts best. With the transitions between bands, the lowest plasmon lies at 9.61 eV, where that polarisation's ε₁ rises through zero and ε₂, with the free electrons' part, is 0.63.", "For light polarised along c, the ε₂ of the transitions between bands is already over 1 at 0.3 eV, the lowest energy that is looked at, so no onset is given. A clear window, in which it stays under 1 just above the plasmon, is looked for only where the plasmon lies under 5 eV.", "At 633 nm, depending on the polarisation, it reflects 56% along a, 49% along b and 56% along c, a contrast of 8 points by the unrounded values.", "The absorption of a small sphere of it in water has no strong, clear peak between 0.5 and 5 eV, but rises to 128 μm² per μm³ by 5 eV. The sphere's plasmon needs ε₁ near −3.5 and a small ε₂.", "From 2.50 eV to 3.23 eV, ε₁ is negative for one polarisation and positive for another, and that is the widest of several such stretches. But to count as hyperbolic it has to be larger in size than ε₂ in both, and no such range is 0.05 eV wide. Within that stretch it comes nearest at 2.88 eV, where ε is −7.2 + 15i along a, 0.55 + 9.6i along b and −11 + 13i along c."]}, "run_times": {"this_property": ["r²SCAN single point with independent-particle optics (14 atoms, 192 k-points, 187 bands, k·p interpolation between the k-points): 4.5 min on 4 vCPUs (Intel Xeon)."]}}